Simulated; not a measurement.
{"formula": "MgNi3C", "space_group": "Pm-3m", "property": "sound speeds, the Debye temperature, and rough estimates of the thermal conductivity", "method": {"name": "Christoffel's equation for sound, starting from the crystal as relaxed in OFR2", "program": "VASP 6.6.1", "run_in": "OFR2", "by_quantity": ["Debye temperature, longitudinal speed of sound, transverse speed of sound: OFR2, from the elastic constants"], "in_general": "The elastic constants, from strained cells in the ground state's own method, give the speeds and the Debye temperature. Cahill's model gives the conductivity of a glass, and Slack's formula a rough one for the crystal, with no scattering calculated and the anharmonicity guessed from Poisson's ratio. In our test on 51 measured crystals, with r²SCAN's elastic constants, Slack's was typically off by a factor of 2.6, either way. The ground state's own program gives the stresses. Our own scripts fit the elastic constants to them, and apply the published formulas."}, "values": {"longitudinal_sound_speed_of_a_polycrystal_in_km/s": 6.48, "shear_sound_speed_of_a_polycrystal_in_km/s": 2.93, "Debye_mean_of_the_sound_speeds_in_km/s": 3.19, "highest_sound_speed_in_any_direction_in_km/s": 7.33, "lowest_sound_speed_in_any_direction_in_km/s": 2.26, "acoustic_impedance_of_a_polycrystal_in_MRayl": 42.2, "Debye_temperature_from_the_elastic_constants_in_K": 430, "least_lattice_thermal_conductivity_at_300_K_by_Cahill's_model_in_W/(m_K)": 1.16, "lattice_thermal_conductivity_at_300_K_by_Slack's_formula_in_W/(m_K)": null}, "structure": {"cell": {"a": 3.783}, "sites": [["Mg", "1a", 0, 0, 0], ["Ni", "3c", 0, 0.5, 0.5], ["C", "1b", 0.5, 0.5, 0.5]], "relaxed_in": "OFR2", "starting_structure": "a calculated one from the Materials Project"}, "notes_on_the_results": {"notes": ["Sound, from the elastic constants by VASP's OFR2: in a polycrystal 6.48 km/s lengthwise and 2.93 in shear, from a bulk modulus of 199 GPa, a shear modulus of 55.9 GPa and a density of 6.52 g/cm³. Its acoustic impedance is 42.2 MRayl.", "The three waves' speeds in km/s are 7.33, 2.26 and 2.26 along a. Over all directions they range from 2.26 to 7.33.", "Debye temperature: 430 K, from a mean speed of 3.19 km/s, which is over the single crystal's directions and weights the slowest waves most.", "Cahill's model gives 1.16 W/(m K) at 300 K for the conductivity that its lattice would have as a glass, which is roughly the least that it could have.", "In OFR2 it is a metal, whose electrons carry and scatter heat, so Slack's estimate is left out."]}, "run_times": {"this_calculation": ["The learned potential PET-OMat, finite-difference Hessian to precondition DFT's relaxation, 2 runs (5 atoms): 1 s each on 4 vCPUs (Intel Xeon).", "VASP, OFR2 relaxation in a fixed cell for the elastic constants, 2 runs (5 atoms, 18×18×18 k-mesh, spin-polarised, 1 step): 51 to 62 min each on 32 vCPUs.", "Together these used 60 vCPU-hours."]}}